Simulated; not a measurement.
{"formula": "Pd5AuH4", "space_group": "C2/m", "property": "relaxed structure and formation energy", "method": {"name": "r²SCAN", "program": "dft", "known_error": "On compounds other than oxides and halides in our tests, it missed measured formation enthalpies by 0.06 eV per atom and volumes by 1.6% on average. Its competing phases and elements may have used any of our builds. Put on one zero, their energies agreed within 0.13 meV per atom in nine of ten, but about one magnetic run in fifty ended in another state."}, "notes": ["A learned potential took the relaxation's first steps, and DFT finished it. No distortion of lower symmetry was looked for, except any that an order of spins or orbitals brings, so the crystal may be unstable against one.", "The values with spin–orbit coupling rest on a further run, with no atom moved. All the others leave it out.", "The hull is built from a list of measured and predicted phases of these elements, in the same method. Most of those were relaxed by a learned potential and then loosely by DFT, which in a few left the potential's cell as it was.", "In our tests the cohesive energies of 22 transition metals missed by 0.4 eV per atom on average, and a compound carries its elements' errors in proportion.", "The states at the Fermi level are averaged over about 0.1 eV.", "The formation energy leaves out zero-point energy, which matters with so much hydrogen.", "A label such as Pd1 counts that element's sites, in the structure's order.", "The formation energy is relative to fcc Pd (ferromagnetic in r²SCAN, unlike the real metal; the moments lower that metal by about 10 meV per Pd atom), fcc Au and H₂ molecules.", "Our list of phases has no other structure of this formula, so none was compared."], "structure": {"cell": {"a": 12.821, "b": 2.904, "c": 5.978, "beta": 105.33}, "sites": [["Pd", "2a", 0, 0, 0], ["Pd", "4i", 0.3333, 0, 0.1635], ["Pd", "4i", 0.3388, 0, 0.6534], ["Au", "2c", 0, 0, 0.5], ["H", "4i", 0.2484, 0, 0.3484], ["H", "4i", 0.4092, 0, 0.9545]], "relaxed_in": "r²SCAN", "before_relaxation": {"source": "a calculated one from the Alexandria database", "space_group": "C2/m", "cell": {"a": 12.884, "b": 2.967, "c": 5.963, "beta": 105.49}, "sites": [["Pd", "2a", 0, 0, 0], ["Pd", "4i", 0.3328, 0, 0.1633], ["Pd", "4i", 0.3384, 0, 0.6538], ["Au", "2c", 0, 0, 0.5], ["H", "4i", 0.244, 0, 0.3456], ["H", "4i", 0.4112, 0, 0.9578]]}}, "values": {"formation_energy_eV_per_atom": -0.102, "energy_above_hull_meV_per_atom": 8, "cohesive_energy_eV_per_atom": 3.43, "band_gap_eV": 0.0, "states_at_fermi_level_per_eV_per_atom": 0.23, "unenhanced_sommerfeld_coefficient_mJ_per_K2_per_mol_of_atoms": 0.55, "density_g_per_cm3": 11.34, "volume_Å3_per_atom": 10.73, "magnetic_order": "none", "formation_energy_with_spin_orbit_eV_per_atom": -0.099, "band_gap_with_spin_orbit_eV": 0.0, "states_at_fermi_level_with_spin_orbit_per_eV_per_atom": 0.24, "dimensions_of_bonding": 3, "is_polar": false, "nearest_neighbours_Å": {"Pd–H": 1.74, "Pd–Au": 2.87}, "neighbours": {"Pd1": "4 H at 1.84 Å, 10 Pd (6 at 2.90 and 4 at 2.96 Å) and 2 Au at 2.99 Å", "Pd2": "2 H at 1.74 and 1.78 Å (175° apart), 10 Pd at 2.88 to 3.07 Å and 2 Au at 2.91 Å", "Pd3": "4 H (1 at 1.79, 2 at 1.83 and 1 at 1.88 Å), 2 Au at 2.87 Å and 10 Pd (4 at 2.90, 3 at 2.91 and 3 at 3.07 Å)", "Au": "10 Pd (4 at 2.87, 4 at 2.91 and 2 at 2.99 Å) and 2 Au at 2.90 Å", "H1": "4 Pd (1 at 1.74, 2 at 1.83 and 1 at 1.88 Å)", "H2": "4 Pd (1 at 1.78, 1 at 1.79 and 2 at 1.84 Å)"}, "lowest_mixture_of_other_formulas": [{"formula": "PdH", "space_group": "F-43m", "share_of_atoms": 0.8, "formation_energy_eV_per_atom": -0.11, "structure_is_from": "OQMD"}, {"formula": "PdAu", "space_group": "I4_1/amd", "share_of_atoms": 0.2, "formation_energy_eV_per_atom": -0.111, "structure_is_from": "our own calculations"}], "energy_above_that_mixture_meV_per_atom": 8}, "notes_on_the_results": {"notes": ["Through their 4 H, Pd1 and Pd3 each share edges with 2 Pd, and corners with 8 Pd (Pd–H–Pd 105 to 119°). Through its 2 H, Pd2 shares corners with 6 Pd (Pd–H–Pd 107 to 119°). That count leaves out Au.", "The PdH in the mixture lies 51 meV per atom below a measured form, which is in space group Fm-3m (COD 1539199).", "The relaxed crystal is itself among the listed phases, one from Alexandria.", "No lower state came from starting with parallel spins."]}, "run_times": {"relaxation_and_ground_state": ["The learned potential PET-MAD, first guess at the structure, which DFT may not use (10 atoms): 10 s on 4 vCPUs (Intel Xeon).", "r²SCAN single point, 2 runs (10 atoms): 12 s (288 k-points, light settings) and 13 s (96 k-points, spin-polarised) on 4 vCPUs (Intel Xeon).", "r²SCAN single point, 3 runs (10 atoms): from 10 s (288 k-points, spin-polarised, light settings) to 24 s (972 k-points) on 16 vCPUs (Intel Xeon), summing to 47 s.", "r²SCAN relaxation, 2 runs (10 atoms): 15 s (405 k-points, 7 steps) and 18 s (972 k-points, 5 steps) on 16 vCPUs (Intel Xeon).", "r²SCAN single point with band energies (10 atoms, 450 k-points, bands at 577 k-points): 12 s on 16 vCPUs (Intel Xeon).", "r²SCAN single point with density of states (10 atoms, 200 k-points, 1,600-point k-mesh for the density of states): 25 s on 16 vCPUs (Intel Xeon).", "r²SCAN+SOC single point with density of states (10 atoms, 200 k-points, 1,600-point k-mesh for the density of states): 54 s on 16 vCPUs (Intel Xeon).", "Together these used 48 vCPU-minutes."]}}